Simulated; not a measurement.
{"material": "amorphous SiO₂/largely crystalline HfO₂ with an oxide layer of 50% Gd and 50% Ge", "family": "dipole layers between amorphous silica and largely crystalline hafnia", "design": {"dopant": "Ge", "codopant": "Gd", "share": 50}, "added_cations_1e14_per_cm2": {"Gd": 3.63, "Ge": 3.63}, "method": "Learned potentials made this structure. NEP89 quenched the two films, and PET-MAD relaxed them, and then, with every mass set to 25 u, melted the middle of the stack at 5000 K, held it at 3200 K for 4.5 ps, cooled it to 1400 K in 9 ps and then to 100 K, and relaxed it. r²SCAN in VASP at 420 eV (PAW, Γ point, dipole correction) then relaxed it for up to 12 steps, towards 0.12 eV/Å. Atoms tagged 0 stayed where the potentials put them, and those tagged 2 moved as one body. A threshold shift is the vacuum step of a blank, which is the same stack with a layer of HfO₂, less this stack's. The learned potential is poor for open 4f shells, so it melted Y in place of Gd, and only the DFT relaxation tells the two apart. There Gd is trivalent, with its 4f electrons held in the core, so their levels are left out of the gap. Our DFT code has no PAW file of Eu, Gd or Yb with 4f in the core, so VASP calculated these cells. The undoped ones are our DFT code's.", "check_against_measurements": "This method missed its check: for six elements, differences between mean shifts were 0.32 V off, where 0.25 was allowed and predicting no change gives 0.44. That supports a large change's direction, and not its size. The other quantities are unchecked. Measured with Gd alone, in other stacks: about −0.35 V from a cap of unknown dose, though +0.11 V without the gate's silicon overlayer (Caraveo-Frescas et al., Applied Physics Letters, 2012). No measured shift was compared for Ge.", "limits": "There is no silicon channel, gate metal or fixed charge, and the layer was put at the interface by hand. The potentials have no explicit long-range electrostatics. PET-MAD's energies favour large dipoles more than r²SCAN's do, so it probably exaggerates differences between layers. The slab's free faces can set its gap. The melt's height is fixed by an assumed volume for each oxide, which the added thickness mostly repeats.", "note": "This is one small glass. Its step scatters from glass to glass by 0.6 to 1.2 V, depending on the layer, so only the mean of many is a prediction. A state's shares are of its weight inside VASP's PAW spheres, and another division would give other shares.", "zero_of_the_shifts": "The blank only adds HfO₂ to HfO₂, which should shift nothing, yet its vacuum step lies 0.26 ± 0.05 V from that of the stack with no layer, for an unknown cause. So the zero of these shifts is unsure by about that much, and those from the blank were mostly more negative than the measured ones.", "threshold_shift_of_all_cells_V": {"mean": -0.28, "standard_error": 0.069, "cells": 125, "mean_from_the_stack_with_no_layer": -0.024}, "r2SCAN": {"vacuum_step_hafnia_less_silica_eV": -0.506, "slab_gap_eV": 3.709, "highest_filled_state_shares": {"O": 0.9, "Si": 0.0, "Hf": 0.08, "Gd": 0.02, "Ge": 0.0}, "lowest_empty_state_shares": {"O": 0.46, "Si": 0.13, "Hf": 0.08, "Gd": 0.13, "Ge": 0.21}, "threshold_shift_V": -1.318, "largest_force_left_eV_per_angstrom": 0.146, "dopants": {"Gd": {"effective_coordination_number": 4.95, "oxygen_bond_angstrom": 2.256, "share_of_its_oxygens_on_Si": 0.0, "share_of_its_oxygens_on_Hf": 0.83}, "Ge": {"effective_coordination_number": 3.97, "oxygen_bond_angstrom": 1.774, "share_of_its_oxygens_on_Si": 0.38, "share_of_its_oxygens_on_Hf": 0.44}}, "Si_O_Si_bridges": 44, "oxygens_on_one_Si": 8, "O_O_bonds": 0}, "structure_from_the_learned_potentials": {"cell_angstrom": [10.5, 10.5, 29.0], "elements": "O Si O O O O O O Si Si O O O Si O O O Si O O Si O O O Si Si O Si Si Si Si O O O O O O Si Si O Si O Si O O O O O Si Si O O O Si O O O Si O O Si O Si O O Si Si O O O O O Hf O O O Hf O O O O O O O O O Hf O Hf O O O O O O O Hf O O O O O Hf O Hf O O O Hf O Hf Hf Hf O O O Hf O Hf Hf O O O Hf Hf O Hf O Hf O O Hf O O O Hf O Hf Hf Hf O Hf O O Gd O O O O Gd O O O O Gd Ge O O O O O Ge Gd Ge O Ge", "tags": "1100001100011111010100011011000110001000100101011100010010010101011010002121112222112222121221221112211112122222121211112112212221221111121221111111111111111111111111", "positions_angstrom": [[0.28, 4.131, 11.934], [0.76, 1.14, 9.171], [7.84, 9.416, 5.602], [8.157, 5.403, 7.392], [1.144, 0.239, 5.849], [3.814, 4.537, 5.59], [6.828, 8.811, 10.204], [6.789, 0.935, 9.639], [5.002, 1.686, 6.125], [2.759, 5.348, 6.552], [5.724, 2.92, 5.379], [4.606, 1.558, 12.107], [4.635, 10.137, 10.143], [4.502, 10.476, 11.732], [8.373, 5.21, 12.492], [6.178, 7.057, 12.177], [7.448, 3.324, 8.9], [9.63, 5.213, 11.462], [1.737, 1.59, 7.971], [3.025, 9.976, 12.292], [8.158, 5.497, 5.764], [0.932, 2.723, 5.651], [3.029, 6.828, 5.971], [9.214, 4.956, 9.876], [9.832, 8.266, 11.647], [9.995, 9.21, 8.655], [9.74, 8.608, 10.089], [1.131, 2.844, 11.461], [6.322, 9.556, 6.168], [4.019, 7.942, 6.587], [8.679, 4.283, 8.442], [5.104, 5.775, 10.007], [10.284, 6.714, 11.711], [1.177, 5.092, 6.451], [6.14, 9.698, 7.786], [0.122, 8.522, 5.606], [1.12, 1.452, 12.371], [4.744, 5.787, 8.449], [5.435, 4.437, 5.833], [9.903, 0.354, 8.704], [8.665, 1.991, 15.049], [5.652, 0.36, 5.508], [0.051, 3.935, 6.229], [5.046, 2.955, 9.97], [9.838, 3.474, 7.624], [2.705, 3.223, 11.266], [8.956, 8.503, 7.642], [1.548, 0.115, 10.194], [1.507, 10.459, 11.807], [6.196, 2.324, 9.021], [4.578, 7.365, 8.023], [5.369, 8.294, 5.755], [9.338, 4.465, 5.275], [6.8, 8.493, 11.798], [8.583, 6.984, 5.364], [2.973, 9.179, 6.496], [0.428, 2.445, 10.053], [1.333, 9.26, 6.453], [5.412, 1.902, 7.67], [4.915, 4.267, 12.278], [9.041, 8.372, 6.02], [5.804, 9.709, 12.482], [1.845, 1.586, 6.352], [8.352, 8.55, 12.313], [5.596, 4.886, 7.396], [4.311, 3.017, 11.405], [6.094, 9.99, 9.366], [3.397, 1.702, 5.942], [1.557, 0.278, 17.234], [3.217, 5.222, 8.135], [0.969, 8.95, 8.01], [6.674, 5.241, 5.135], [6.471, 7.729, 23.439], [9.16, 7.366, 18.109], [10.427, 5.991, 23.812], [7.131, 0.975, 18.573], [2.748, 9.357, 18.367], [6.329, 6.495, 17.979], [2.369, 9.487, 23.86], [5.174, 9.478, 23.809], [2.688, 4.232, 22.036], [10.468, 4.242, 21.849], [6.635, 9.047, 19.386], [4.658, 3.712, 17.879], [2.37, 5.981, 23.853], [7.944, 0.732, 22.048], [6.47, 0.73, 23.436], [7.616, 9.483, 23.865], [3.003, 2.532, 18.092], [10.474, 0.734, 21.852], [1.2, 7.967, 17.861], [10.42, 2.494, 23.803], [2.693, 0.732, 22.044], [4.575, 8.795, 14.839], [5.224, 7.724, 21.85], [7.946, 7.737, 22.054], [6.016, 10.408, 14.974], [7.069, 3.845, 19.009], [6.625, 6.012, 20.329], [5.217, 4.228, 21.843], [2.364, 2.486, 23.854], [8.944, 3.386, 14.248], [0.221, 0.746, 19.774], [3.775, 0.666, 18.195], [8.429, 2.532, 18.337], [10.476, 7.748, 21.86], [1.43, 2.415, 19.442], [7.94, 4.238, 22.042], [3.808, 5.981, 22.326], [7.611, 2.483, 23.854], [9.058, 5.987, 22.338], [1.22, 4.235, 23.432], [7.978, 5.735, 18.868], [5.223, 0.725, 21.848], [5.118, 1.474, 15.501], [5.173, 5.974, 23.804], [0.165, 7.73, 19.686], [9.596, 0.813, 18.116], [5.299, 7.556, 19.639], [10.366, 7.442, 16.341], [5.169, 2.482, 23.801], [4.185, 8.038, 17.865], [9.544, 4.358, 18.272], [1.226, 7.737, 23.442], [1.22, 0.736, 23.437], [1.929, 4.487, 18.029], [3.809, 9.482, 22.331], [7.616, 5.98, 23.863], [9.053, 2.487, 22.329], [1.304, 6.148, 19.966], [10.426, 9.495, 23.823], [3.804, 2.482, 22.324], [4.171, 2.6, 20.108], [9.297, 9.513, 20.029], [4.012, 9.275, 20.145], [0.491, 4.409, 19.699], [9.394, 2.413, 20.214], [6.466, 4.231, 23.431], [8.106, 9.72, 18.186], [9.062, 9.487, 22.343], [2.694, 7.734, 22.047], [5.241, 4.385, 19.762], [1.372, 9.548, 19.87], [9.36, 6.021, 20.29], [2.785, 7.699, 14.281], [9.157, 6.299, 15.168], [4.047, 5.941, 20.139], [7.92, 2.552, 16.394], [1.419, 6.194, 15.621], [5.232, 3.605, 15.759], [3.969, 5.812, 15.784], [0.494, 9.257, 12.276], [6.665, 5.157, 14.954], [2.908, 3.327, 16.021], [5.36, 0.516, 19.671], [4.828, 5.984, 11.751], [3.453, 6.702, 12.482], [1.012, 8.917, 15.187], [10.153, 1.298, 15.292], [9.446, 9.317, 16.519], [7.684, 0.889, 14.368], [2.478, 5.025, 16.424], [5.584, 7.33, 16.207], [0.307, 10.379, 16.081], [6.756, 9.368, 16.506], [8.285, 5.038, 14.278]]}, "structure_after_r2SCAN": {"cell_angstrom": [10.5, 10.5, 29.0], "elements": "O Si O O O O O O Si Si O O O Si O O O Si O O Si O O O Si Si O Si Si Si Si O O O O O O Si Si O Si O Si O O O O O Si Si O O O Si O O O Si O O Si O Si O O Si Si O O O O O Hf O O O Hf O O O O O O O O O Hf O Hf O O O O O O O Hf O O O O O Hf O Hf O O O Hf O Hf Hf Hf O O O Hf O Hf Hf O O O Hf Hf O Hf O Hf O O Hf O O O Hf O Hf Hf Hf O Hf O O Gd O O O O Gd O O O O Gd Ge O O O O O Ge Gd Ge O Ge", "tags": "1100001100011111010100011011000110001000100101011100010010010101011010002121112222112222121221221112211112122222121211112112212221221111121221111111111111111111111111", "positions_angstrom": [[0.452, 4.169, 11.885], [0.768, 1.13, 9.176], [7.84, 9.416, 5.602], [8.157, 5.403, 7.392], [1.144, 0.239, 5.849], [3.814, 4.537, 5.59], [6.828, 8.728, 10.151], [6.851, 0.889, 9.61], [5.002, 1.686, 6.125], [2.759, 5.348, 6.552], [5.724, 2.92, 5.379], [4.688, 1.455, 12.132], [4.667, 10.115, 10.127], [4.513, 10.383, 11.728], [8.446, 4.88, 12.347], [6.283, 6.9, 12.132], [7.448, 3.324, 8.9], [9.723, 5.148, 11.396], [1.737, 1.59, 7.971], [3.03, 9.929, 12.236], [8.158, 5.497, 5.764], [0.932, 2.723, 5.651], [3.029, 6.828, 5.971], [9.301, 4.954, 9.815], [9.84, 8.239, 11.634], [9.995, 9.21, 8.655], [9.747, 8.564, 10.069], [1.21, 2.814, 11.447], [6.322, 9.556, 6.168], [4.019, 7.942, 6.587], [8.679, 4.283, 8.442], [5.246, 5.678, 9.947], [10.255, 6.676, 11.718], [1.177, 5.092, 6.451], [6.14, 9.698, 7.786], [0.122, 8.522, 5.606], [1.176, 1.433, 12.355], [4.744, 5.787, 8.449], [5.435, 4.437, 5.833], [9.903, 0.354, 8.704], [8.826, 1.317, 14.683], [5.652, 0.36, 5.508], [0.051, 3.935, 6.229], [5.089, 2.861, 9.971], [9.838, 3.474, 7.624], [2.794, 3.121, 11.233], [8.956, 8.503, 7.642], [1.551, 0.092, 10.176], [1.519, 10.429, 11.796], [6.236, 2.278, 9.01], [4.578, 7.365, 8.023], [5.369, 8.294, 5.755], [9.338, 4.465, 5.275], [6.822, 8.366, 11.73], [8.583, 6.984, 5.364], [2.973, 9.179, 6.496], [0.45, 2.436, 10.058], [1.333, 9.26, 6.453], [5.412, 1.902, 7.67], [5.032, 4.13, 12.26], [9.041, 8.372, 6.02], [5.783, 9.525, 12.432], [1.845, 1.586, 6.352], [8.347, 8.476, 12.28], [5.596, 4.886, 7.396], [4.384, 2.896, 11.408], [6.12, 9.957, 9.363], [3.397, 1.702, 5.942], [1.805, -0.474, 16.836], [3.217, 5.222, 8.135], [0.969, 8.95, 8.01], [6.674, 5.241, 5.135], [6.718, 6.974, 23.059], [9.398, 6.647, 17.806], [10.674, 5.236, 23.432], [7.418, 0.242, 18.204], [2.988, 8.622, 18.018], [6.585, 5.776, 17.654], [2.616, 8.732, 23.479], [5.421, 8.723, 23.428], [2.934, 3.476, 21.655], [10.715, 3.487, 21.469], [6.881, 8.302, 19.05], [4.861, 3.023, 17.542], [2.616, 5.226, 23.473], [8.19, -0.023, 21.668], [6.716, -0.025, 23.055], [7.862, 8.728, 23.485], [3.235, 1.809, 17.798], [10.721, -0.021, 21.472], [1.433, 7.247, 17.51], [10.666, 1.739, 23.423], [2.94, -0.023, 21.664], [4.8, 8.162, 14.618], [5.471, 6.969, 21.47], [8.193, 6.982, 21.674], [6.17, 9.737, 14.793], [7.312, 3.105, 18.629], [6.878, 5.261, 19.973], [5.464, 3.473, 21.462], [2.61, 1.731, 23.474], [9.025, 2.707, 13.811], [0.462, 0.008, 19.42], [3.961, -0.068, 17.872], [8.693, 1.808, 17.978], [10.723, 6.993, 21.479], [1.659, 1.669, 19.11], [8.187, 3.483, 21.662], [4.054, 5.226, 21.946], [7.857, 1.728, 23.474], [9.305, 5.232, 21.958], [1.467, 3.48, 23.052], [8.223, 4.987, 18.527], [5.47, -0.03, 21.467], [5.251, 0.754, 15.374], [5.419, 5.219, 23.424], [0.419, 6.993, 19.343], [9.882, 0.101, 17.723], [5.538, 6.826, 19.275], [10.542, 6.744, 16.059], [5.415, 1.727, 23.421], [4.421, 7.318, 17.505], [9.796, 3.615, 17.927], [1.472, 6.982, 23.062], [1.467, -0.02, 23.057], [2.15, 3.728, 17.723], [4.056, 8.727, 21.951], [7.862, 5.224, 23.483], [9.3, 1.732, 21.949], [1.547, 5.42, 19.597], [10.672, 8.74, 23.443], [4.051, 1.727, 21.944], [4.393, 1.875, 19.727], [9.55, 8.793, 19.668], [4.251, 8.517, 19.775], [0.729, 3.683, 19.357], [9.62, 1.647, 19.845], [6.712, 3.476, 23.05], [8.349, 8.991, 17.87], [9.309, 8.732, 21.963], [2.941, 6.979, 21.667], [5.505, 3.657, 19.403], [1.609, 8.819, 19.505], [9.619, 5.259, 19.924], [2.954, 7.047, 14.236], [9.288, 5.578, 15.009], [4.311, 5.202, 19.771], [8.172, 1.916, 16.052], [1.531, 5.439, 15.361], [5.392, 2.901, 15.423], [4.101, 5.167, 15.452], [0.45, 9.278, 12.237], [6.809, 4.528, 14.713], [3.098, 2.631, 15.674], [5.614, -0.206, 19.293], [4.951, 5.824, 11.673], [3.476, 6.484, 12.218], [1.118, 8.2, 14.86], [10.3, 0.587, 14.904], [9.62, 8.606, 16.211], [7.784, 0.24, 14.073], [2.651, 4.304, 16.118], [5.901, 6.574, 15.829], [0.46, 9.696, 15.77], [6.994, 8.649, 16.232], [8.427, 4.375, 14.056]]}, "run_times": ["melt and quench of 2 cells with the learned potential PET-MAD, 64 runs (166 atoms): 2,104 to 4,694 s each on 4 vCPUs (AMD EPYC, Intel Xeon).", "r²SCAN relaxation in VASP, 128 runs (166 atoms): 551 to 18,823 s each on 16 vCPUs (AMD EPYC, Intel Xeon).", "HSE06 single point in VASP, 4 runs (166 atoms): 1,430 to 2,333 s each on 16 vCPUs (AMD EPYC, Intel Xeon)."]}